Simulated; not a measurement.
{"formula": "TbIr2Ge2", "space_group": "P4/nmm", "property": "Raman spectrum", "method": {"name": "harmonic modes at Γ, from force constants by perturbation theory in r²SCAN", "program": "Our DFT code, with our own scripts for the modes and their symmetries", "known_error": "In our tests on 8 metals, half of 23 measured Raman lines were met within 2.1%, but three were 13 to 15% off."}, "notes": ["Only a few kinds of bond are examined in naming a mode's motion, so it may also stretch others.", "The lines' areas aren't calculated.", "The k-points can move a metal's low modes far: in our tests a denser mesh raised one by half in one metal, and made a large imaginary one real in another.", "Our tests of these vibrations against measurement had no crystal with a partly filled 4f shell in the core.", "The values leave out spin–orbit coupling.", "The remaining notes are on the crystal's structure and ground state.", "Tb is calculated as trivalent, with its 4f electrons held in the core, so their moment and levels are left out. Its PAW file is pslibrary's, regenerated with an added f projector that was set by agreement with VASP.", "The ground state's values with spin–orbit coupling are our DFT code's without it, plus the changes that VASP finds in r²SCAN, since our DFT code can't add it with our PAW files that hold 4f electrons in the core."], "caution": "Some of these results are doubtful; see the notes after them.", "values": {"lines_allowed_by_symmetry": 10, "strongest_line_cm-1": null, "strongest_line_percent_of_area": null, "strongest_line_efficiency_1e-9_per_cm_per_sr": null, "total_efficiency_1e-9_per_cm_per_sr": null, "lines": [{"frequency_cm-1": 75, "symmetry": "Eg", "kinetic_energy_and_motion": "Tb 81%"}, {"frequency_cm-1": 80, "symmetry": "Eg", "kinetic_energy_and_motion": "Ir 70%, Ge 18%"}, {"frequency_cm-1": 91, "symmetry": "A1g", "kinetic_energy_and_motion": "Tb 100%"}, {"frequency_cm-1": 115, "symmetry": "B1g", "kinetic_energy_and_motion": "Ir 100%"}, {"frequency_cm-1": 119, "symmetry": "Eg", "kinetic_energy_and_motion": "Ir 66%, Ge 29%"}, {"frequency_cm-1": 147, "symmetry": "A1g", "kinetic_energy_and_motion": "Ir 90%"}, {"frequency_cm-1": 176, "symmetry": "B1g", "kinetic_energy_and_motion": "Ge 100%; stretches Ir–Ge"}, {"frequency_cm-1": 233, "symmetry": "Eg", "kinetic_energy_and_motion": "Ge 66%, Ir 33%; stretches Ir–Ge"}, {"frequency_cm-1": 253, "symmetry": "Eg", "kinetic_energy_and_motion": "Ge 81%, Ir 19%; stretches Ir–Ge"}, {"frequency_cm-1": 299, "symmetry": "A1g", "kinetic_energy_and_motion": "Ge 90%; stretches Ir–Ge"}], "optical_modes_by_where_symmetry_allows_them": {"Raman": "3A1g + 2B1g + 5Eg", "infrared": "4A2u + 4Eu"}}, "structure": {"origin_choice": 2, "cell": {"a": 4.199, "c": 10.056}, "sites": [["Tb", "2c", 0.25, 0.25, 0.2531], ["Ir", "2a", 0.75, 0.25, 0], ["Ir", "2c", 0.25, 0.25, 0.6292], ["Ge", "2b", 0.75, 0.25, 0.5], ["Ge", "2c", 0.25, 0.25, 0.8679]], "relaxed_in": "r²SCAN", "starting_structure": "a calculated one from the Materials Project"}, "ground_state": {"method": "r²SCAN", "program": "our DFT code", "energy_above_hull_meV_per_atom": 3, "magnetic_order_without_4f_moments": "none"}, "notes_on_the_results": {"notes": ["In r²SCAN the crystal has no gap, so any laser would be in resonance.", "A separate calculation of its harmonic spectrum, by frozen waves, found no imaginary mode at its own wavevectors."]}, "run_times": {"this_property": ["Our DFT code, r²SCAN DFPT Γ-point phonons with their ground state (10 atoms, 486 k-points): 13 min on 16 vCPUs (Intel Xeon)."]}}